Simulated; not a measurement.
{"formula": "La12Si6Bi", "space_group": "Im-3", "property": "a calculation that gave no result", "of": {"calculation": "magnetocrystalline anisotropy", "settings": {"functional": "r2SCAN", "self-consistent": false}}, "method": {"name": "magnetocrystalline anisotropy, for the crystal as relaxed in r²SCAN", "program": "dft"}, "caution": "The crystal's structure or ground state is in some doubt; see the notes after the results.", "structure": {"cell": {"a": 10.527}, "sites": [["La", "24g", 0, 0.1909, 0.2968], ["Si", "12e", 0.1112, 0, 0.5], ["Bi", "2a", 0, 0, 0]], "relaxed_in": "r²SCAN", "starting_structure": "a calculated one from the Alexandria database"}, "ground_state": {"method": "r²SCAN", "program": "dft", "energy_above_hull_meV_per_atom": 65, "magnetic_order": "ferromagnetic", "kind_of_order_is_decided_in_this_method": false}, "notes_on_the_results": {"notes": ["No orbital moments are given, since the spins' response to spin–orbit coupling could not be solved. By its cubic symmetry the crystal has no anisotropy of second order.", "The remaining notes are on the crystal's structure and ground state.", "The magnetic order is undecided, since a rougher run with opposed spins, which are slight within the atomic spheres, ended near or below parallel spins and wasn't followed up. DFT often gives a metal weak moments that the real one lacks, so this one's may not be real."]}, "run_times": {"this_calculation": ["r²SCAN single point with force-theorem magnetic anisotropy, stopped by an error (19 atoms, 4×4×4 k-mesh, spin-polarised): 58 s on 16 vCPUs (AMD EPYC)."]}}